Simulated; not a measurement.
{"series": "NH2* → NH* + H* on Ir(211)", "what_changes": "the layer that covers the face", "about": "These values are gathered from the members' own records, and the series may have further members that aren't given here. A pair of members is compared in the methods that have both. The methods disagree on it if two put it in opposite orders, each by more than any stated margin, and it's otherwise too close to tell if one is within that margin. Signs are counted likewise. A percentage is null where the mean size is within the margin. Agreement between methods doesn't show that they're right.", "quantities": [{"quantity": "the top above the reactants, in eV", "methods_and_checks": ["Plane-wave PAW DFT. rev-vdW-DF2 made the structures and vibrations, from starts that learned potentials proposed, and r²SCAN+rVV10, optB88-vdW and RPBE are single points on those structures. optB88-vdW is close kin to rev-vdW-DF2, so their agreement shows little. RPBE has no dispersion, so it binds large fragments too weakly, to the slab and to each other. A star marks what is adsorbed. Energies are electronic, with no zero-point energy unless they say so. PET-MAD ran with D3 dispersion. A covered cell keeps its whole layer, and no barrier to getting through that is counted. Against 15 barriers of small molecules on Ru, Rh, Ir and NiAl, derived from measurements (three are those of functionals that match molecular beams, one of them RPBE), the mean absolute error was 0.41 eV (46% of the mean size) in rev-vdW-DF2, 0.50 (55%) in r²SCAN+rVV10, 0.35 (39%) in optB88-vdW and 0.16 (18%) in RPBE. On average rev-vdW-DF2 put the 7 from the gas 0.56 eV (77%) too low, the 5 splittings on the surface 0.29 eV (31%) too low and the 3 recombinations 0.28 eV (22%) too high. In rev-vdW-DF2, 29 differences between them of over 0.2 eV (0.87 on average) were 58% off, and 86% had the right sign. So rev-vdW-DF2 missed our pass mark (0.2 eV and 25%, with differences under 50% off and 85% right in sign). RPBE met it. Trends between faces are barely tested. No measured case had a halogen, a precursor or a large ligand, or was on Mo or a silicide. That check is of clean faces. Among spectators only two values were checked, water's binding among O on Ru and CO's barrier to burning among O on Rh (with 0.44 of a layer, against the measured 0.5), and the mean absolute error was 0.18 eV (20% of the mean size) in rev-vdW-DF2, 0.33 (37%) in r²SCAN+rVV10, 0.18 (21%) in optB88-vdW and 0.27 (30%) in RPBE. These are too few for a pass."], "members": [{"member": "none", "rev-vdW-DF2": 1.38, "r²SCAN+rVV10": 1.41, "optB88-vdW": 1.44, "RPBE": 1.51}, {"member": "NH*, 10 in the cell, or 9.1 a nm²", "note": "Its own record lists doubts. ", "rev-vdW-DF2": 1.17, "r²SCAN+rVV10": 1.22, "optB88-vdW": 1.19, "RPBE": 1.3}], "agreement": {"margin": 0.05, "all methods but RPBE": {"on_each_member's_sign": {"agree": 2, "disagree": 0}, "on_each_pair's_order": {"agree": 1, "disagree": 0}}, "all methods": {"on_each_member's_sign": {"agree": 2, "disagree": 0}, "on_each_pair's_order": {"agree": 1, "disagree": 0}}, "r²SCAN+rVV10 against rev-vdW-DF2": {"on_each_member's_sign": {"agree": 2, "disagree": 0}, "on_each_pair's_order": {"agree": 1, "disagree": 0}, "mean_difference": 0.04, "mean_absolute_difference_as_percent_of_the_mean_size": 3.1, "mean_absolute_difference_in_changes_between_members_as_percent_of_their_mean_size": 9.5}, "optB88-vdW against rev-vdW-DF2": {"on_each_member's_sign": {"agree": 2, "disagree": 0}, "on_each_pair's_order": {"agree": 1, "disagree": 0}, "mean_difference": 0.04, "mean_absolute_difference_as_percent_of_the_mean_size": 3.1, "mean_absolute_difference_in_changes_between_members_as_percent_of_their_mean_size": 19.0}, "RPBE against rev-vdW-DF2": {"on_each_member's_sign": {"agree": 2, "disagree": 0}, "on_each_pair's_order": {"agree": 1, "disagree": 0}, "mean_difference": 0.13, "mean_absolute_difference_as_percent_of_the_mean_size": 10.2, "mean_absolute_difference_in_changes_between_members_as_percent_of_their_mean_size": 0.0}}}]}